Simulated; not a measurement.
{"material": "amorphous Sn₇₉Al₇In₇Zn₇ oxide", "nominal_atomic_percent": {"Al": 2.45, "In": 2.45, "O": 65.03, "Sn": 27.62, "Zn": 2.45}, "how_its_cells_were_made": "The learned potential PET-MAD-S 1.6 cooled 6 melts of about 100 atoms (starting temperature 3200 to 3600 K) at 70 to 79 K/ps, with its pressure corrected to DFT's, to 45% of their starting temperature, and then to 300 K in a few ps. VASP, in r²SCAN+rVV10 without spin, then relaxed each glass's atoms and volume at 0 K. Springs kept the hot anions from pairing. So fast a quench leaves more disorder than a real glass has, and the composition may really crystallise or unmix.", "cell": "Number 4 of 6. One cell's values scatter about the glass's.", "atoms_in_the_cell": {"Al": 3, "In": 3, "O": 65, "Sn": 27, "Zn": 2}, "structure": {"method": "A learned potential's quench, last relaxed in r²SCAN+rVV10 by our DFT code.", "cubic_cell_side_angstrom": 10.742, "positions_angstrom": {"Al": [[7.24, 4.31, 2.02], [2.4, 2.62, 3.0], [10.66, 6.96, 2.49]], "In": [[2.6, 6.78, 0.3], [7.15, 10.53, 2.05], [8.44, 7.35, 6.77]], "O": [[4.87, 5.78, 8.85], [5.59, 0.98, 8.6], [1.0, 0.04, 4.25], [7.88, 5.34, 0.5], [4.64, 8.87, 8.89], [1.5, 5.4, 5.78], [8.86, 0.48, 3.34], [7.02, 8.68, 7.71], [3.21, 1.7, 4.39], [6.01, 4.43, 6.5], [10.65, 8.72, 3.11], [2.94, 0.79, 7.04], [8.3, 0.3, 8.48], [3.76, 10.0, 3.26], [3.71, 7.05, 6.65], [8.48, 9.29, 1.08], [8.87, 6.83, 2.57], [10.6, 0.55, 6.35], [4.33, 6.92, 3.65], [1.22, 2.99, 4.45], [6.63, 6.89, 5.32], [8.82, 3.38, 1.65], [9.45, 2.77, 4.32], [10.49, 6.74, 0.61], [1.83, 9.16, 7.09], [0.13, 0.1, 9.26], [0.99, 2.42, 1.84], [3.91, 8.52, 0.97], [10.22, 5.07, 9.19], [2.23, 4.69, 10.61], [4.38, 5.87, 0.85], [9.15, 8.26, 9.63], [5.17, 9.76, 5.88], [6.5, 7.62, 0.13], [1.82, 7.17, 2.24], [0.44, 3.04, 7.12], [4.61, 2.97, 9.87], [7.63, 6.18, 8.33], [7.51, 3.37, 9.28], [2.01, 7.8, 4.68], [8.04, 0.11, 5.7], [3.06, 0.21, 9.92], [8.37, 2.58, 6.81], [0.36, 5.51, 3.51], [7.92, 1.11, 0.34], [6.26, 1.04, 3.46], [3.09, 3.63, 7.65], [3.97, 4.8, 5.07], [6.42, 5.77, 2.64], [6.4, 8.72, 2.87], [10.17, 2.53, 9.72], [1.86, 10.34, 1.41], [5.6, 0.28, 0.66], [1.73, 6.11, 8.4], [1.62, 8.25, 9.92], [3.42, 1.95, 1.56], [3.02, 4.27, 2.67], [1.93, 2.32, 9.48], [10.46, 7.45, 7.34], [7.0, 3.69, 3.85], [5.99, 3.34, 1.18], [10.22, 0.54, 1.02], [9.03, 8.38, 5.12], [5.88, 1.56, 6.01], [9.02, 5.21, 6.12]], "Sn": [[1.34, 4.13, 8.78], [10.58, 4.33, 5.15], [6.63, 10.62, 7.19], [7.72, 4.35, 7.49], [1.14, 1.09, 0.1], [9.83, 1.55, 7.91], [5.84, 5.22, 4.5], [3.68, 1.83, 8.53], [4.74, 0.49, 4.63], [9.12, 10.33, 10.25], [4.18, 5.17, 7.11], [0.03, 7.1, 9.3], [7.58, 1.96, 4.87], [1.58, 1.46, 5.72], [2.49, 5.88, 3.87], [9.06, 3.98, 10.45], [2.8, 9.38, 8.72], [9.84, 10.1, 4.75], [8.45, 7.31, 0.66], [5.29, 7.36, 1.87], [3.96, 3.89, 0.83], [5.97, 7.41, 8.94], [1.83, 9.19, 3.16], [6.3, 1.95, 10.35], [1.62, 7.25, 6.59], [9.93, 1.94, 2.48], [3.82, 10.56, 1.2]], "Zn": [[7.74, 7.69, 3.83], [4.84, 7.97, 5.29]]}}, "density": {"method": "The volume that VASP's r²SCAN+rVV10 gave after the learned potential's quench.", "known_error": "It was 4% from the measured density (root mean square) in 45 oxide glasses and dense films.", "g_per_cm3": 6.43}, "thermal_conductivity": {"method": "Calculated by the harmonic theory of Allen and Feldman, in r²SCAN+rVV10 without spin, by our plane-wave PAW DFT code. That relaxed the cell's atoms again at its volume, to 0.003 eV/Å, and found its force constants by perturbation theory, at 500 eV and Γ. They were interpolated to 4×4×4 wavevectors, with the long-ranged forces of the Born charges. A mode's diffusivity sums its couplings to the others by the heat flux, and we gave that sum's delta function a Gaussian's standard deviation of 1.1 meV, which is four spacings of the lower half of the modes. The modes have Bose–Einstein statistics, and the structure is frozen at every temperature. Anharmonicity, the long free paths of sound waves, any electrons' heat and a film's interfaces are left out.", "known_error": "It usually reads low, and it failed its check on films. For about 55 bulk oxide glasses at room temperature, it gave a median 0.8 of the measured value, and 0.65 to 1.1 for eight in ten. About a quarter of those were measured as diffusivities, which we multiplied by our own heat capacities. For 19 oxide and nitride films the median was 0.8 too, but that range was 0.5 to 1.6, and it predicted the changes between one laboratory's films no better than assuming none. In–Zn and In–Ga–Zn oxides read 0.45 to 0.75, and no oxide of Hf or Zr could be checked. Other temperatures are nearly unchecked, and the cold values can be much lower still, as Si₃N₄'s was at 100 K.", "at_300_k_w_per_m_k": 0.837, "along_x_y_and_z_at_300_k_w_per_m_k": [0.867, 0.805, 0.84], "by_temperature_w_per_m_k": {"100 K": 0.44, "150 K": 0.593, "200 K": 0.703, "250 K": 0.782, "300 K": 0.837, "400 K": 0.906, "500 K": 0.944, "600 K": 0.966}}, "dielectric_response": {"method": "Perturbation theory in r²SCAN+rVV10 by our DFT code, on a shifted 2×2×2 mesh, with the ions' part from the harmonic modes at Γ. One soft mode can dominate that part in a cell.", "known_error": "These weren't themselves checked against measurements. In 356 oxide cells both constants were a median 2% above those of a method in VASP, whose static constant erred by about 25% against measured oxides. That one was 1.6 to 1.8 times too high for five of nine films with much La or Zr, and only 0.4 to 0.6 of the four highest measured constants, those of Nb₂O₅, SrTa₂O₆, LaLuO₃ and a bismuth borate.", "electronic_dielectric_constant": 4.25, "static_dielectric_constant": 16.1, "mean_born_charges_e": {"Al": 3.06, "In": 3.4, "O": -2.07, "Sn": 4.1, "Zn": 2.16}}, "run_times": ["r²SCAN+rVV10 relaxation, perturbation theory with a field and Allen–Feldman sums in our DFT code (100 atoms): 665 s on 16 vCPUs (AMD EPYC)."]}